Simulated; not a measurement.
{"formula": "K2LiRhH6", "space_group": "P-3m1", "property": "effective masses", "method": {"name": "r²SCAN without spin–orbit coupling or phonons, as the bare bands' conductivity masses, averaged over each edge's carriers at 300 K", "program": "The DFT code and BoltzTraP2 26.3.1"}, "notes": ["A carrier's mass is the harmonic mean over directions.", "The distance to the next band is the least at one k-point, among the states within 0.1 eV of the edge.", "Values are capped at 50 mₑ. A heavier mass is only rough, and the interpolation's noise can make it far too light.", "The remaining notes are on the crystal's structure and ground state.", "The gap in r²SCAN is typically 20 to 30% too narrow, by our tests."], "caution": "Some of these results are doubtful; see the notes after them.", "values": {"electron_mass_mₑ": 0.84, "electron_masses_by_direction_mₑ": {"in the ab plane": 0.93, "along c": 0.71}, "electron_density_of_states_mass_mₑ": 1.9, "effective_density_of_conduction_states_at_300_K_per_cm3": 6.3e+19, "conduction_bottom_at": "L", "distance_to_the_next_conduction_band_eV": 0.63, "hole_mass_mₑ": "over 50", "hole_masses_by_direction_mₑ": {"in the ab plane": "over 50", "along c": 45}, "hole_density_of_states_mass_mₑ": "over 50", "valence_top_at": "M", "distance_to_the_next_valence_band_eV": 0.0}, "structure": {"cell": {"a": 5.719, "c": 4.891}, "sites": [["K", "2d", "1/3", "2/3", 0.2824], ["Li", "1a", 0, 0, 0], ["Rh", "1b", 0, 0, 0.5], ["H", "6i", 0.1368, 0.8632, 0.6995]], "relaxed_in": "r²SCAN", "starting_structure": "a calculated one, made by putting other elements into a structure from the Materials Project or the Crystallography Open Database and relaxing it with the learned potential PET-OMat"}, "ground_state": {"method": "r²SCAN", "program": "dft", "energy_above_hull_meV_per_atom": 0, "magnetic_order": "none"}, "notes_on_the_results": {"notes": ["Holes, whose edge lies at M: 80 mₑ in the ab plane and 44.6 along c, with a harmonic mean of 63. Their density-of-states mass, with all bands and valleys, is 55 mₑ. At the edge's own wavevector, the next band lies 0.08 eV lower. Among the states within 0.1 eV of the edge, that vertical distance falls to zero.", "HSE06 puts the valence top at L, so the holes' masses may differ from these.", "With spin–orbit coupling the valence top is at Γ, so the holes' masses may differ from these."], "on_the_method": {"known_error": "We have no test on bands as narrow as its holes', whose masses depend strongly on the functional, and whose real carriers often hop as small polarons."}}, "run_times": {"this_property": ["r²SCAN single point with band energies, 4 runs (10 atoms, 80 k-points): from 3 s (bands at 1 k-point) to 6 s (bands at 56 k-points) on 4 vCPUs (Intel Xeon), summing to 19 s.", "r²SCAN single point with band energies, 2 runs (10 atoms, 80 k-points, bands at 320 k-points): 4 to 5 s each on 16 vCPUs (AMD EPYC).", "BoltzTraP2, band interpolation and Boltzmann transport (10 atoms, 7 bands, 280 irreducible k-points): 11 s on 4 vCPUs (AMD EPYC).", "Together these used 4.4 vCPU-minutes."]}}